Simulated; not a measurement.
{"formula": "Tl2CeNp2Se6", "space_group": "C2/m", "property": "electric field gradients and quadrupole couplings", "method": {"name": "r²SCAN+rVV10", "program": "dft", "known_error": "In our tests on 74 crystals, none a known magnet or with a U, 83 quadrupole couplings lay typically 10% from the measured ones, but small ones can be far off, and in four salts with nearly degenerate d orbitals Fe's Mössbauer splittings were mostly 1.6 to 3 times too large."}, "notes": ["The gradients are for atoms at rest. Vzz is the tensor's principal value of largest size. A site's number counts its element's sites in the structure's order.", "Spin–orbit coupling is left out, which can move the gradients at and beside Tl, Ce and Np. In our tests it moved some heavy elements' by next to nothing, and Bi's in Bi₂Se₃ by over half.", "We haven't compared a gradient at Tl with measurement, so the known error doesn't cover it.", "The gradients are those of the magnetic state, whose order, uneven filling of the orbitals or slight distortion can give a site a gradient or an asymmetry that the structure's symmetry forbids. Where it makes a site's atoms differ, the largest is given.", "The remaining notes are on the crystal's structure and ground state.", "r²SCAN leaves the 4f electron of trivalent Ce at the Fermi level, which can make an insulator a metal. A partly filled 4f shell has several states in r²SCAN, and a calculation can end in one that is up to 0.1 eV per atom above the lowest.", "A partly filled 5f shell has several states in r²SCAN, and a calculation can end in one that is up to 0.1 eV per atom above the lowest, with another gap and another ranking of the magnetic orders.", "The ground state's moments on neptunium are the spins alone, without the orbital moments that spin–orbit coupling brings. The real moments on neptunium, and their order, may be quite different, or they may vanish.", "r²SCAN puts the filled 5f levels of neptunium too high and the empty ones too low, so the real gap may be much wider than r²SCAN's.", "r²SCAN+rVV10 can choose the wrong magnetic order, or give one to a crystal that really has none."], "caution": "Some of these results are doubtful; see the notes after them.", "values": {"sites": {"Tl": {"Vzz_1e21_V_per_m2": -5.1, "asymmetry": 0.02}, "Ce": {"Vzz_1e21_V_per_m2": null}, "Np": {"Vzz_1e21_V_per_m2": null}, "Se1": {"Vzz_1e21_V_per_m2": 2.94, "asymmetry": 0.53, "Vzz_axis": "at 47° to its shortest bond (to Np)"}, "Se2": {"Vzz_1e21_V_per_m2": -3.41, "asymmetry": 0.88, "Vzz_axis": "towards a neighbouring Np"}}}, "structure": {"cell": {"a": 7.325, "b": 12.765, "c": 7.958, "beta": 107.57}, "sites": [["Tl", "4g", 0, 0.1659, 0], ["Ce", "2c", 0, 0, 0.5], ["Np", "4h", 0, 0.3343, 0.5], ["Se", "4i", 0.268, 0, 0.2911], ["Se", "8j", 0.2374, 0.1695, 0.7066]], "relaxed_in": "r²SCAN+rVV10", "starting_structure": "a calculated one from the Alexandria database"}, "ground_state": {"method": "r²SCAN+rVV10", "program": "dft", "energy_above_hull_meV_per_atom": 43, "magnetic_order": "ferromagnetic"}, "notes_on_the_results": {"notes": ["In 10²¹ V/m², Vzz comes out as −5.17 (asymmetry 0.88) at Ce and +12.9 (asymmetry 0.05) at Np. That isn't given as a value, since the f shell may be partly filled, and this calculation can't be relied on for which of its orbitals are filled.", "Where the asymmetry is near 1, Vzz's sign and axis say little."]}, "run_times": {"this_property": ["r²SCAN+rVV10 single point with electric field gradients, with its SCF unconverged (11 atoms, 525 k-points, spin-polarised): 14 min on 16 vCPUs (Intel Xeon).", "r²SCAN+rVV10 single point with electric field gradients (11 atoms, 525 k-points, spin-polarised): 12 min on 32 vCPUs (Intel Xeon).", "r²SCAN+rVV10 single point with electric field gradients (11 atoms, 294 k-points, spin-polarised): 28 min on 16 vCPUs (Intel Xeon).", "r²SCAN+rVV10 single point (11 atoms, 294 k-points, spin-polarised): 14 min on 16 vCPUs (Intel Xeon).", "Together these used 21 vCPU-hours."]}}